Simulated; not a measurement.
{"formula": "K2In2RuO6", "space_group": "C2/m", "property": "orbital make-up of the electronic states", "method": {"name": "r²SCAN, with Löwdin's projections of the states", "program": "our DFT code", "known_error": "In our tests on 61 crystals, our DFT code and VASP agreed within 0.05 eV on a centre and 1 point on a share nine times in ten, but another choice of orbitals often changes a share by 10 to 60% of itself, and typically moves a centre by 0.1 eV, or by 0.3 for an early metal's d and 0.7 for a metal's p."}, "notes": ["Our DFT code projects the states on free atoms' orbitals, made orthogonal by Löwdin's method, and our own script averages over energy, so counts and shares are approximate.", "A shell's centre is the mean energy of the middle 80% of its filled states, over all its element's atoms, and its marks are the means around their 10% and 90% points. Its count includes its share of the bonds, so a formally empty shell has one too.", "What a shell has below the lowest energy that is counted, as in the 2s bands of N, O and F, is left out, so its count can be short.", "Energies are from the valence-band top, and states are counted down to −12 eV, or −17 for K 3p and In 5s. A shell may have gaps between its marks, so its centre is a mean and needn't be a level. Weight in a distant band can pull a mark far out, and the centre too.", "The shares of the highest filled and the lowest empty state are means over any states that are degenerate with them. Those within 0.3 eV can differ, since a flatter band nearby can outweigh that state.", "The rest of the states lies in shells that aren't named, such as most elements' outer s, or in no orbital, as between the atoms. Most metals' empty p shells aren't projected on, so their neighbours' counts and shares take in part of that weight.", "These states are calculated without spin–orbit coupling, which would split In 5p.", "The remaining notes are on the crystal's structure and ground state.", "r²SCAN can choose the wrong magnetic order, or give one to a crystal that really has none."], "caution": "The crystal's structure or ground state is in some doubt; see the notes after the results.", "structure": {"cell": {"a": 5.615, "b": 9.552, "c": 6.437, "beta": 106.62}, "sites": [["K", "4g", 0, 0.1677, 0], ["In", "4h", 0, 0.3356, 0.5], ["Ru", "2c", 0, 0, 0.5], ["O", "4i", 0.2516, 0, 0.326], ["O", "8j", 0.2113, 0.1556, 0.6725]], "relaxed_in": "r²SCAN", "starting_structure": "a calculated one from the Alexandria database"}, "values": {"filled_shells": {"K 3p": {"electrons_per_atom": 5.9, "centre_eV": -13.84, "lower_mark_eV": -14.3, "upper_mark_eV": -13.5}, "In 5s": {"electrons_per_atom": 0.6, "centre_eV": -5.86, "lower_mark_eV": -7.0, "upper_mark_eV": -1.9}, "In 5p": {"electrons_per_atom": 0.7, "centre_eV": -4.61, "lower_mark_eV": -6.1, "upper_mark_eV": -2.4}, "Ru 4d": {"electrons_per_atom": 5.8, "centre_eV": -3.56, "lower_mark_eV": -6.3, "upper_mark_eV": -0.4}, "O 2p": {"electrons_per_atom": 5.0, "centre_eV": -3.68, "lower_mark_eV": -6.0, "upper_mark_eV": -2.1}}, "shares_within_0.3_eV_of_the_valence_band_top_percent": {"Ru 4d": 71, "O 2p": 19, "In 5s": 6, "In 5p": 1, "the rest": 2}, "shares_within_0.3_eV_of_the_conduction_band_bottom_percent": {"Ru 4d": 73, "O 2p": 19, "In 5s": 5, "In 5p": 2, "the rest": 2}, "shares_of_the_highest_filled_state_percent": {"Ru 4d": 70, "O 2p": 24, "In 5p": 2, "In 5s": 2, "the rest": 2}, "shares_of_the_lowest_empty_state_percent": {"Ru 4d": 74, "O 2p": 15, "In 5s": 8, "In 5p": 1, "the rest": 2}, "other_spins_edge_below_the_valence_band_top_eV": 0.69, "other_spins_edge_above_the_conduction_band_bottom_eV": 1.51, "top_and_bottom_have_opposite_spins": false}, "ground_state": {"method": "r²SCAN", "program": "our DFT code", "energy_above_hull_meV_per_atom": 32, "magnetic_order": "ferromagnetic", "kind_of_order_is_decided_in_this_method": false}, "notes_on_the_results": {"notes": ["The highest energy at which K 3p holds most of the states is −13.49 eV, with no empty range between that and the next filled states.", "The remaining notes are on the crystal's structure and ground state.", "The magnetic order is undecided, since an order that lay near or below parallel spins in rougher runs has no final run on this structure.", "The gap depends on the magnetic order: on the k-points of the final runs in r²SCAN, an order with opposed spins at +10.2 meV per Ru has a gap about 0.4 eV wider than the given order's.", "A distortion to a lower symmetry strains the crystal by up to 0.9% and shifts atoms by up to 0.02 Å, which is averaged out in the structure that is given.", "Without a U, the gap in r²SCAN of a compound with moments on an open d shell can be several times too narrow.", "The ground state leaves out spin–orbit coupling, which is strong on Ru, and can change or remove the moments, and with them the order and any gap."]}, "run_times": {"this_property": ["Our DFT code, r²SCAN single point with density of states (22 atoms, 120 k-points, 693-point k-mesh for the density of states, spin-polarised): 5.7 min on 16 vCPUs (Intel Xeon)."]}}